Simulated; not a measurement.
{"formula": "SrCa3Ge2", "space_group": "Pmc2_1", "property": "point defect", "of": {"defect": "La on Ca's site", "site": ["Ca", "2b", 0.5, 0.4262, 0.0429]}, "method": {"name": "r²SCAN supercell at one k-point, searched from several starting structures in PBEsol, corrected for its size, and set against HSE06's band edges", "program": "VASP 6.6.1, with our DFT code for the band edges and the permittivity, and pydefect 0.10.1 for the correction"}, "notes": ["Where La has a partly filled d or f shell, its levels are less sure, since r²SCAN misplaces such a shell.", "Only the nearest neighbours are listed, so longer bonds may be left out."], "caution": "Some of these results are doubtful; see the notes after them.", "structure": {"cell": {"a": 4.894, "b": 9.051, "c": 7.909}, "sites": [["Sr", "2a", 0, 0.071, 0], ["Ca", "2a", 0, 0.33, 0.3693], ["Ca", "2b", 0.5, 0.1798, 0.6684], ["Ca", "2b", 0.5, 0.4262, 0.0429], ["Ge", "2a", 0, 0.3563, 0.7557], ["Ge", "2b", 0.5, 0.1489, 0.2795]], "relaxed_in": "r²SCAN", "starting_structure": "a calculated one from the Alexandria database"}, "values": {"host_band_gap_eV": 0.82, "stable_charges": [1, 0], "transition_levels": [{"charges": "+1/0", "above_valence_band_eV": null, "below_conduction_band_eV": null}], "formation_energy_with_fermi_level_at_valence_band_top_eV": {"+1": -0.43, "0": null, "-1": 1.39}, "formation_energy_with_fermi_level_in_mid_gap_eV": -0.02, "growth_for_these_energies": {"favours_the_defect": "most", "chemical_potentials_from_elements_at_0_K_eV": {"La": -0.08, "Ca": 0.0}, "in_equilibrium_with": ["the phases into which the crystal would decompose, in its place", "elemental Ca", "solid Ca₂Ge from the Materials Project", "solid La₄Ge₃ (structure by analogy)"]}, "unpaired_electrons": {"+1": 0, "0": 1}}, "ground_state": {"method": "r²SCAN", "program": "our DFT code", "energy_above_hull_meV_per_atom": 6, "magnetic_order": "none"}, "notes_on_the_results": {"notes": ["Charges from +1 to −3 were calculated, in a supercell of 48 atoms whose images lie 12.0 Å apart. There, at one mean-value k-point, away from Γ, VASP relaxed 21 defect structures with PBEsol, and then, with r²SCAN, the best at each charge that the defect held. A relaxation stops, often at its first step in the second functional, once it is predicted to gain under 4 meV more in the first or 8 meV in the second, and that gain is counted. One that runs out of steps may have up to 50 meV left. The size correction (after Kumagai and Oba) uses a static permittivity of 23 to 26 by axis. Of three sites it is on the one that is lowest at a charge of +1, by 0.01 and 0.04 eV in PBEsol. Its other charges were started only there, and on another site its levels may differ.", "Aligned by the mean electrostatic potential, HSE06's valence-band top lies 0.09 eV below r²SCAN's, and its conduction-band bottom 0.04 eV above r²SCAN's, whose gap is 0.69 eV with the supercell's settings. Unless it is said below, a deep level stays put while those edges move, so its depth changes by that edge's shift.", "It isn't known whether the defect can turn negative.", "At a charge of +1, it has 5 Ge at 3.07 to 3.49 Å and 6 Ca at 3.61 to 3.81 Å, where Ca had 5 Ge at 3.13 to 3.56 Å and 6 Ca at 3.57 to 3.71 Å. At a charge of 0, with one unpaired electron and 48% of the atoms' spin on one La, it has 5 Ge at 3.15 to 3.61 Å and 6 Ca at 3.61 to 3.77 Å, where Ca had 5 Ge at 3.13 to 3.56 Å and 6 Ca at 3.57 to 3.71 Å.", "These energies put the crystal 6 meV per atom above its competing phases of other formulas, which is within the functional's error, so it is taken as level with them, which narrows the chemical potentials' range or fixes them.", "At a charge of 0 the electron settles on La, whose empty 4f levels r²SCAN puts too low, so that charge's energy and levels aren't settled.", "These numbers aren't settled, and are only for information. With the Fermi level at the valence-band top, the formation energy came out at 0.38 eV at a charge of 0. Counted from the valence-band top, the runs put the level (+1/0) at 0.81 eV.", "With the Fermi level less than 0.43 eV above the valence-band top its energy is below zero, so it would form until it had pushed the Fermi level back.", "The remaining notes are on the crystal's structure and ground state.", "At its size, the gap in r²SCAN is typically 20 to 40% too narrow, by our tests, and can be under half the real one."], "on_the_method": {"known_error": "Twenty donors' levels were 0.15 eV from measured ones on average, but the seven deeper than 0.1 eV were 0.4 off and the worst 1.4; formation energies were 0.5 eV off for Schottky and Frenkel pairs, nearly all in halides, and a like calculation of neutral oxygen vacancies was 0.8 eV off."}}, "run_times": {"this_property": ["Our DFT code, r²SCAN single point (12 atoms, 45 k-points): 31 s on 4 vCPUs (Intel Xeon).", "Our DFT code, HSE06 single point with band energies (12 atoms, 54 k-points, bands at 2 k-points): 3.1 min on 16 vCPUs (AMD EPYC).", "Our DFT code, r²SCAN single point with band energies (12 atoms, 72 k-points, bands at 4 k-points): 28 s on 4 vCPUs (Intel Xeon).", "Our DFT code, r²SCAN DFPT Γ-point phonons, permittivity and Born charges with their ground state (12 atoms, 108 k-points, further k-points of its own for the field's response): 2.1 min on 16 vCPUs (AMD EPYC).", "pydefect, finite-size charge corrections, 21 runs: 2 to 3 s each on 4 vCPUs (AMD EPYC), summing to 44 s.", "Its runs, timed or not, include those on the perfect crystal, and any on an element, but not those behind its hull of competing phases."]}}